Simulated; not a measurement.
{"formula": "RaZr(PO4)2", "space_group": "C2/m", "property": "spin–orbit splittings at the band edges", "method": {"name": "r²SCAN with spin–orbit coupling", "program": "dft", "known_error": "In our tests on 11 semiconductors with no atom heavier than tellurium, r²SCAN's split-off energies were typically 5% under the measured ones (in Carrier and Wei, arXiv:cond-mat/0403409), while its gaps are usually too narrow, and its spin splittings have had only one test against measurement (Sakano et al., arXiv:1205.3005)."}, "notes": ["The bands, and so the gap, were made self-consistent with spin–orbit coupling, with no atom moved.", "The crystal has an inversion, which with time reversal keeps every level twofold, so no band's spins are split.", "Coordinates of k are in the reciprocal axes of the conventional cell.", "The remaining notes are on the crystal's structure and ground state.", "Nearly all the compounds of Ra from which the hull is built are copies of like elements' compounds, so a missing competing phase is likelier than usual.", "The gap in r²SCAN is typically 20 to 30% too narrow, by our tests."], "structure": {"cell": {"a": 8.705, "b": 5.34, "c": 8.073, "beta": 93.33}, "sites": [["Ra", "2a", 0, 0, 0], ["Zr", "2c", 0, 0, 0.5], ["P", "4i", 0.3611, 0, 0.7171], ["O", "4i", 0.2231, 0, 0.59], ["O", "4i", 0.3166, 0, 0.8955], ["O", "8j", 0.0406, 0.2652, 0.316]], "relaxed_in": "r²SCAN", "starting_structure": "a guess, made by putting other elements into another crystal's structure, with its cell estimated from like compounds, by learned potentials and a fit to DFT's volumes"}, "values": {"r²SCAN_gap_without_the_coupling_eV": 4.97, "r²SCAN_gap_with_the_coupling_eV": 4.97, "valence_top_at": "zone-boundary point k = (0, 0, 0.5)", "conduction_bottom_at": "Γ", "valence_spin_splitting_meV": 0, "valence_spin_splitting_coefficient_α_eV_Å": 0, "conduction_spin_splitting_meV": 0, "conduction_spin_splitting_coefficient_α_eV_Å": 0}, "ground_state": {"method": "r²SCAN", "program": "dft", "energy_above_hull_meV_per_atom": 0, "magnetic_order": "none"}, "notes_on_the_results": {"notes": ["Without the coupling, neither edge is a threefold level that lies clear of the other bands, so no split-off energy is given."]}, "run_times": {"this_property": ["r²SCAN+SOC single point with band energies (12 atoms, 48 k-points, with a search for the band edges over many further k-points): 88 s on 16 vCPUs (AMD EPYC)."]}}